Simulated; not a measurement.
{"property": "adsorption energy", "adsorbate": "MoO2Cl2", "adsorbate_name": "dichlorodioxomolybdenum", "adsorbate_formula": "Cl2MoO2", "surface": "TiN(111), with a full layer of F in the places of the next N", "series": ["Adsorption of MoO2Cl2 on TiN(111), changing how the surface is ended"], "definition": "The energy of the slab with one adsorbate, less those of the relaxed clean slab and the free adsorbate, so that a negative one means binding. It has no zero-point, thermal or spin–orbit term.", "method": "Plane-wave PAW DFT, with a dipole correction and Gaussian smearing of 0.2 eV, extrapolated to none. r²SCAN+rVV10 relaxed the slabs at a cutoff of 570 eV with a shifted 2×2 mesh, and their energies are single points with a shifted 3×3 mesh. rev-vdW-DF2 and vdW-DF2 each relaxed the lowest structure and its references again, with no search of its own (so a looser form may be lower in it) and with the slab scaled to its own lattice, at 510 eV (570 for vdW-DF2). The free adsorbate is in a box, at Γ with 0.01 eV of smearing. The DFT code's cutoffs are the middle of a smooth edge, and its single points have its search for lower electronic states. Its runs with the adsorbate are spin-polarised, with a free moment.", "slab": "The slab was cut from the bulk crystal, with 7 atomic layers, of which 4 are Ti. The lowest 3 are held at the bulk's places. A held layer of O covers its back. Its cell has 48 Ti, 36 N, 12 F and 12 O, and one adsorbate on one side, which is 1.08 per nm².", "search": "The learned potential PET-MAD with D3 and another learned potential proposed poses from 208 starts and 48 further moves. DFT took a few steps in 11 trials, and went on to relax 6. The search was for the whole molecule, and didn't look for its reactions, whose products may lie much lower. Starts were put in contact, so a barrier may lie between the gas and a structure here.", "known_errors": "This sort of face wasn't checked against measurements. On others r²SCAN+rVV10 mostly bound small adsorbates too strongly, with mean errors of 23% for atoms, radicals and CO on bare metals, 31% for other molecules there and 41% on bare conducting compounds. Against the RPA on its own structures, on Cu, Ru, Mo and TiN, r²SCAN+rVV10 bound molecules more strongly by 0.42 eV on average (44%, in 38 cases), and atoms and radicals by 0.45 eV (12%, in 17). rev-vdW-DF2 did so by 21% and 13%. In 70 random cases, two searches that were at least as thorough as this one differed by over 0.05 eV in five (by up to 1.2 eV, or about 50%), and in a sixth only one of them found a minimum with the molecule whole. So a lower structure is missed in a few per cent or more. In 25 cases, 1.3 to 2 times the area moved the energy by 0.02 eV on average (1%), and 0.19 at most. On ten metallic faces two more held layers moved CO's and O's energies by 0.06 eV on average (2%), and by 0.13 at most.", "notes": ["The full, ordered layer is an idealised ending."], "doubts": ["Some of these results are doubtful; see the notes after them."], "adsorption_energy_eV": {"r²SCAN+rVV10": -0.79, "rev-vdW-DF2": -0.13, "vdW-DF2": -0.23}, "agreement": "The 3 functionals agree on the sign. They span 0.66 eV, or 84% of r²SCAN+rVV10's value.", "lower_product_from_another_start": {"about": "So in r²SCAN+rVV10 the whole adsorbate is at best metastable. The barrier to this wasn't calculated and may be high, and other products may lie lower.", "spin": "Unlike the main structure, this one was calculated without spin, and wasn't tested for a magnetic state.", "binding": "It is split into Cl2FMoO (with F from the slab, with no bond to the surface) and O (bonded to the surface's Ti). Within the adsorbate 1 Mo–O bond opened. Within the slab 3 Ti–F bonds opened.", "energy_from_the_same_zero_eV": {"r²SCAN+rVV10": -1.25, "rev-vdW-DF2": -0.91, "vdW-DF2": -0.95}}, "in_r²SCAN+rVV10": {"geometry": {"about": "A bond here is a distance within 0.4 Å of the sum of two covalent radii, or 0.3 Å with H.", "binding": "1 of its O is bonded to 3 Ti of the surface; its Mo is bonded to 1 F of the surface. Within the slab 3 Ti–F bonds opened.", "bonds_to_the_surface": {"adsorbate O (which had bonds to 1 Mo) to surface Ti (which had 3 F and 3 N among its neighbours)": {"ang": [1.97, 2.08, 2.11], "bond_index_ICOBI": [0.49, 0.39, 0.38]}, "adsorbate Mo (which had bonds to 2 Cl and 2 O) to surface F (which had bonds to 3 Ti)": {"ang": [2.1], "bond_index_ICOBI": [0.29]}}, "height_of_its_lowest_O_over_the_outermost_F_ang": 0.04, "its_most_changed_bonds_free_and_adsorbed_ang": {"Mo–O": [[1.675, 2.004], [1.675, 1.654]], "Mo–Cl": [[2.249, 2.284], [2.249, 2.278]]}, "largest_move_in_the_slab_but_for_H_ang": {"F": 1.09}, "shortest_distance_to_its_periodic_images_ang": 7.42}, "parts_of_the_energy_eV": {"straining_the_slab": 2.42, "straining_the_adsorbate": 2.4, "joining_the_two_in_those_shapes": -5.61}, "rVV10's_term_within_the_whole_eV": -0.48, "bader_charges_e": {"net_on_the_adsorbate's_atoms": -0.64, "at_its_closest_bonds_before_and_after": {"adsorbate O (which had bonds to 1 Mo)": [-0.75, -1.24], "surface Ti (which had 3 F and 3 N among its neighbours)": [1.78, 1.72], "adsorbate Mo (which had bonds to 2 Cl and 2 O)": [2.46, 2.32], "surface F (which had bonds to 3 Ti)": [-0.79, -0.75]}}, "dipole_of_the_free_adsorbate_debye": 1.22, "work_function_clean_and_covered_eV": [4.33, 5.62], "d_band_centre_of_the_clean_site_from_the_fermi_level_eV": {"Ti": 0.68}, "moments_muB": {"free_adsorbate": 0.0, "clean_slab": 0.0, "slab_with_the_adsorbate": 1.5, "of_which_on_the_adsorbate_by_hirshfeld": 0.93, "largest_on_an_atom_of_the_slab": {"Ti": 0.45}}, "vibrations": {"about": "Harmonic and unscaled. The slab is fixed but for atoms bonded to the adsorbate (unless 6.5 or more times as heavy as their partner), so some modes are partly the slab's. The zero-point change is with all of it fixed. The adsorbed list has only modes with over 12% of their kinetic energy on the adsorbate, so it may lack the Mo–F stretching against the surface, in which mostly the slab's lighter atom moves. Modes against the surface are rough, and those under 100 cm⁻¹ aren't listed.", "free_per_cm": [1036, 1007, 458, 440, 344, 240, 207, 177, 117], "adsorbed_per_cm": [1044, 652, 516, 461, 435, 407, 396, 316, 269, 247, 240, 238, 223, 206, 167, 150, 120, 106], "change_of_zero_point_energy_on_adsorption_eV": 0.03}, "other_relaxed_structures": [{"binding": "No atom of it is within bonding distance of the surface, and it has no ordinary hydrogen bond.", "spin": "Unlike the main structure, this one was calculated without spin, and wasn't tested for a magnetic state.", "energy_from_the_same_zero_eV": -0.43}], "structure": {"about": "In Å, from the slab's nearest atom, with z along the outward normal.", "cell_ang": [[10.347, 0.0, 0.0], [-5.174, 8.961, 0.0], [0.0, 0.0, 30.0]], "adsorbate": ["Mo 1.19 -0.59 3.26", "O 0.11 0.49 3.89", "O 0.83 -1.15 1.37", "Cl 0.47 -2.61 4.05", "Cl 3.14 -0.69 4.43"], "nearest_atoms_of_the_slab": ["Ti 0.00 0.00 0.00", "Ti 2.44 -1.48 0.09", "F 2.26 0.68 1.98", "Ti 0.00 -2.77 0.29", "F 1.87 -3.27 1.29", "F -1.45 -2.00 1.55", "N 0.83 -1.52 -1.14", "F -0.88 1.47 1.22", "Ti 2.56 1.42 0.12", "F 4.25 -1.52 1.22", "N 0.85 1.48 -1.05", "F -0.87 -4.53 1.19", "N 3.41 -0.03 -1.03", "Ti -2.61 -1.55 0.06", "N -1.75 -0.03 -1.04"]}}, "as_the_other_functionals_relaxed_it": {"rev-vdW-DF2": {"lattice_longer_by_percent": 0.1, "bond_from_its_O_to_Ti_ang": 1.98}, "vdW-DF2": {"lattice_longer_by_percent": 2.5, "bond_from_its_O_to_Ti_ang": 2.01}}, "orbital_levels_from_the_vacuum_eV": {"about": "An empty level within 1.2 eV of the vacuum is left out.", "r²SCAN+rVV10": {"free_adsorbate": {"highest_filled": -8.68, "lowest_empty": -4.51}}}, "notes_on_the_results": {"doubts": ["It counts as whole, but has 1 Mo–O bond stretched by over 18%, and so has gone part of the way to a reaction."]}, "runs_below": "They are those on the slab with its adsorbate, and any that ran out of memory. The references' had like inputs, and are left out with their warnings. The first steps were stopped after six on purpose, which the DFT code can call a failure.", "run_times": ["relaxations with a learned potential, and not DFT (113 atoms): 18 s on one shared H100.", "search for poses with the learned potential PET-MAD-S 1.6.0 and D3 (113 atoms): 951 s on 16 vCPUs (AMD EPYC).", "r²SCAN+rVV10 first steps from several poses in the DFT code, 4 runs (113 atoms): 525 to 993 s each on 8 vCPUs (AMD EPYC, Intel Xeon).", "r²SCAN+rVV10 relaxation, 3 runs (113 atoms): 191 to 1,370 s each on 8 vCPUs (Intel Xeon).", "r²SCAN+rVV10 forces at displaced structures, for vibrations, in the DFT code (113 atoms): 6,643 s on 8 vCPUs (Intel Xeon).", "r²SCAN+rVV10 single point (113 atoms): 2,483 s on 16 vCPUs (Intel Xeon).", "run in the DFT code that needed more memory: 1,114 s on 16 vCPUs (AMD EPYC).", "r²SCAN+rVV10 single point (113 atoms): 654 s on 32 vCPUs (AMD EPYC).", "r²SCAN+rVV10 single point, 2 runs (113 atoms): 511 to 543 s each on 8 vCPUs (AMD EPYC).", "run in the DFT code that needed more memory, 3 runs: 188 to 920 s each on 8 vCPUs (AMD EPYC, Intel Xeon).", "rev-vdW-DF2 relaxation, 2 runs (113 atoms): 292 to 681 s each on 8 vCPUs (Intel Xeon).", "rev-vdW-DF2 single point (113 atoms): 344 s on 16 vCPUs (AMD EPYC).", "vdW-DF2 relaxation (113 atoms): 264 s on 16 vCPUs (Intel Xeon).", "vdW-DF2 single point (113 atoms): 404 s on 16 vCPUs (AMD EPYC).", "rev-vdW-DF2 single point (113 atoms): 322 s on 8 vCPUs (Intel Xeon).", "vdW-DF2 relaxation (113 atoms): 534 s on 8 vCPUs (Intel Xeon).", "vdW-DF2 single point (113 atoms): 213 s on 8 vCPUs (Intel Xeon).", "r²SCAN+rVV10 forces at displaced structures, for vibrations, in the DFT code (113 atoms): 12,679 s on 16 vCPUs (Intel Xeon)."]}